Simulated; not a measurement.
{"formula": "Mg14TiVO16", "space_group": "P4/mmm", "property": "effective masses", "method": {"name": "r²SCAN+U without spin–orbit coupling or phonons, as the bare bands' conductivity masses, averaged over each edge's carriers at 300 K", "program": "The DFT code and BoltzTraP2 26.3.1"}, "notes": ["A carrier's mass is the harmonic mean over directions.", "The distance to the next band is the least at one k-point, among the states within 0.1 eV of the edge.", "The moments are held in their order, which a real crystal may have lost at 300 K. Another order, even of nearly the same energy, can halve or double a heavy mass.", "Values are capped at 50 mₑ. A heavier mass is only rough, and the interpolation's noise can make it far too light.", "The calculated cell is nearly 32 copies of a smaller one. That folds the bands, so the next band can be the same one, brought from another wavevector.", "These masses can depend strongly on the U, and with the same U two codes differed by a quarter in one of our tests. Real carriers in such a crystal may hop as small polarons, which are left out.", "The remaining notes are on the crystal's structure and ground state.", "In our tests on oxides, the gap in r²SCAN with a U missed measured ones by 0.5 eV on average, and was about as often too wide as too narrow.", "r²SCAN+U can choose the wrong magnetic order, or give one to a crystal that really has none."], "caution": "Some of these results are doubtful; see the notes after them.", "values": {"electron_mass_mₑ": 0.38, "electron_masses_by_direction_mₑ": {"in the ab plane": 0.37, "along c": 0.38}, "electron_density_of_states_mass_mₑ": 0.37, "effective_density_of_conduction_states_at_300_K_per_cm3": 5.7e+18, "distance_to_the_next_conduction_band_of_its_spin_eV": 0.32, "hole_mass_mₑ": 34, "hole_masses_by_direction_mₑ": {"in the ab plane": "over 50", "along c": 12}, "hole_density_of_states_mass_mₑ": 14, "effective_density_of_valence_states_at_300_K_per_cm3": 1.4e+21, "distance_to_the_next_valence_band_of_its_spin_eV": 0.05}, "structure": {"cell": {"a": 8.469, "c": 4.233}, "sites": [["Mg", "2e", 0, 0.5, 0.5], ["Mg", "4k", 0.2506, 0.2506, 0.5], ["Mg", "4l", 0.253, 0, 0], ["Mg", "4n", 0.2494, 0.5, 0], ["Ti", "1b", 0, 0, 0.5], ["V", "1d", 0.5, 0.5, 0.5], ["O", "1a", 0, 0, 0], ["O", "1c", 0.5, 0.5, 0], ["O", "2f", 0, 0.5, 0], ["O", "4j", 0.25, 0.25, 0], ["O", "4m", 0.2575, 0, 0.5], ["O", "4o", 0.2463, 0.5, 0.5]], "relaxed_in": "r²SCAN+U (U = 1.4 eV on Ti and 1 eV on V)", "starting_structure": "a calculated one from the Materials Project"}, "ground_state": {"method": "r²SCAN+U", "program": "dft", "energy_above_hull_meV_per_atom": 49, "magnetic_order": "antiferromagnetic"}, "notes_on_the_results": {"notes": ["Holes: 470 mₑ in the ab plane and 11.8 along c, with a harmonic mean of 33.7. Their density-of-states mass, with all bands and valleys, is 14.3 mₑ. At the edge's own wavevector, the next band of its spin lies 0.11 eV lower. Among the states within 0.1 eV of the edge, that vertical distance falls to about 0.05 eV.", "The remaining notes are on the crystal's structure and ground state.", "The lowest calculated mixture of competing phases rests on the fitted energy of V, with which that metal's compounds are usually off by 0.1 eV for each of its atoms, and seldom by over 0.3. Alloys and other metal-rich compounds of V are left out in r²SCAN+U, and one of them might lower the mixture."], "on_the_method": {"known_error": "We have no test on magnets or on bands as narrow as its holes', whose masses depend strongly on the functional and the U, and whose real carriers often hop as small polarons."}}, "run_times": {"this_property": ["r²SCAN+U single point with band energies, 6 runs (64 atoms, 96 k-points, spin-polarised): from 50 s (bands at 32 k-points) to 12 min (bands at 320 k-points) on 16 vCPUs, summing to 25 min.", "BoltzTraP2, band interpolation and Boltzmann transport (64 atoms, 8 bands, 328 irreducible k-points): 11 s on 4 vCPUs (Intel Xeon).", "Together these used 6.7 vCPU-hours."]}}